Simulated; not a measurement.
{"material": "amorphous SiO₂/largely crystalline HfO₂ with an oxide layer of 50% Ag and 50% Y, at 10.9×10¹⁴ cations/cm²", "family": "thinner and thicker dipole layers between amorphous silica and largely crystalline hafnia", "design": {"dopant": "Ag", "codopant": "Y", "share": 50, "cations": 12}, "added_cations_1e14_per_cm2": {"Ag": 5.44, "Y": 5.44}, "method": "Learned potentials made this structure. NEP89 quenched the two films, and PET-MAD relaxed them, and then, with every mass set to 25 u, melted the middle of the stack at 5000 K, held it at 3200 K for 4.5 ps, cooled it to 1400 K in 9 ps and then to 100 K, and relaxed it. r²SCAN at 500 eV (PAW, Γ point, dipole correction) then relaxed it for up to 12 steps, towards 0.12 eV/Å. Atoms tagged 0 stayed where the potentials put them, and those tagged 2 moved as one body. The undoped stacks' and crystalline oxides' values were calculated beforehand in the DFT code, with the same PAW files. A threshold shift is the vacuum step of a blank, which is the same stack with a layer of HfO₂, less this stack's. The blank's layer has as many cations as this one. What HSE06 adds to the blank is taken from a blank with eight. No cell was tested for whether bonds still join the silica to the hafnia.", "check_against_measurements": "At this dose the method failed its check. With La, Al and Y, mean shifts from the blank were 0.37 V off, where predicting no shift gives 0.29, though the three came out in the measured order. From the stack with no layer, which wasn't the check's zero, they were 0.20 V off. The measured values were interpolated or scaled from other doses, and the other elements and quantities are unchecked at this one. No measured shift was compared for Ag. Measured with Y alone, in other stacks: −0.14 V for 0.1 nm of its oxide, and −0.22 V for 0.7 nm (Zheng et al., IEEE Transactions on Electron Devices, 2022).", "limits": "There is no silicon channel, gate metal or fixed charge, and the layer was put at the interface by hand. The potentials have no explicit long-range electrostatics. PET-MAD's energies favour large dipoles more than r²SCAN's do, so it probably exaggerates differences between layers. The slab's free faces can set its gap. The melt's height is fixed by an assumed volume for each oxide, which the added thickness mostly repeats.", "note": "This is one small glass. Its step scatters from glass to glass by 0.6 to 1.2 V, depending on the layer, so only the mean of many is a prediction. A state's shares are as the DFT code divides it among the atoms, and another division would give other shares.", "zero_of_the_shifts": "The blank only adds HfO₂ to HfO₂, which should shift nothing, yet its vacuum step lies 0.41 ± 0.05 V from that of the stack with no layer, for an unknown cause. So the zero of these shifts is unsure by about that much, and those from the blank were mostly more negative than the measured ones.", "threshold_shift_of_all_cells_V": {"mean": -1.019, "standard_error": 0.088, "cells": 117, "mean_from_the_stack_with_no_layer": -0.579}, "r2SCAN": {"vacuum_step_hafnia_less_silica_eV": 0.596, "slab_gap_eV": 1.955, "highest_filled_state_shares": {"O": 0.95, "Si": 0.0, "Hf": 0.05, "Y": 0.0, "Ag": 0.0}, "lowest_empty_state_shares": {"O": 0.44, "Si": 0.06, "Hf": 0.02, "Y": 0.02, "Ag": 0.47}, "threshold_shift_V": -2.543, "largest_force_left_eV_per_angstrom": 0.11, "dopants": {"Ag": {"effective_coordination_number": 2.78, "oxygen_bond_angstrom": 2.262, "share_of_its_oxygens_on_Si": 0.67, "share_of_its_oxygens_on_Hf": 0.42}, "Y": {"effective_coordination_number": 5.1, "oxygen_bond_angstrom": 2.229, "share_of_its_oxygens_on_Si": 0.14, "share_of_its_oxygens_on_Hf": 0.9}}, "Si_O_Si_bridges": 42, "oxygens_on_one_Si": 12, "O_O_bonds": 0}, "structure_from_the_learned_potentials": {"cell_angstrom": [10.5, 10.5, 30.0], "elements": "O O O O O Si O Si O O O O Si O Si O Si O Si O O O O Si O Si Si Si O Si O O O Si O Si Si O Si Si O O Si O O Si O Si O O O O O O O Si Si O O O O Si O O O O O O Si O O Si O O O O Hf O Hf Hf Hf Hf O O O O O O O Hf O O O O O O Hf O Hf Hf O O O O O O Hf O O O O Hf O Hf O O O Hf O Hf O O O O Hf O O O O O Hf Hf Hf O O Hf Hf O O Hf O Hf Hf Hf O Y Y O Y O O Ag Ag Ag O O Y O Y O Ag O Ag O Ag Y O O", "tags": "111010001010100110011111111010010001111111010010001100111010000001000010112111222221212221211121221211112122112121212222221122122212111112112112111111111111111111111111", "positions_angstrom": [[4.601, 1.083, 10.65], [2.487, 7.579, 9.746], [2.578, 2.729, 11.52], [7.817, 4.798, 7.967], [9.732, 1.139, 16.31], [1.522, 1.25, 6.216], [5.402, 3.393, 7.71], [4.64, 0.647, 6.348], [5.521, 6.894, 13.652], [2.52, 8.545, 5.396], [3.792, 4.074, 9.739], [1.077, 5.396, 6.697], [4.73, 0.036, 9.377], [9.558, 6.74, 7.928], [8.636, 4.002, 6.811], [9.388, 1.143, 9.28], [2.708, 6.622, 11.021], [3.071, 0.876, 6.102], [10.462, 2.067, 8.57], [4.29, 6.391, 11.307], [2.011, 7.299, 12.292], [7.427, 6.989, 9.242], [4.309, 1.675, 13.181], [8.329, 5.114, 11.882], [0.271, 1.014, 13.716], [1.549, 7.732, 13.751], [7.057, 8.364, 10.007], [1.106, 8.886, 6.114], [8.611, 3.676, 12.575], [4.436, 5.568, 5.715], [0.708, 10.421, 5.654], [10.339, 10.452, 11.32], [4.964, 9.688, 5.714], [10.241, 6.297, 6.509], [1.336, 2.779, 5.611], [0.234, 4.544, 16.664], [2.242, 3.743, 10.279], [8.409, 9.248, 10.054], [3.487, 1.389, 11.843], [8.894, 0.228, 10.563], [1.859, 5.227, 10.805], [9.015, 5.208, 10.347], [2.011, 4.146, 6.243], [0.675, 9.128, 13.488], [1.316, 8.785, 7.74], [4.153, 4.334, 8.195], [2.37, 0.22, 12.1], [5.995, 3.208, 6.186], [0.04, 7.7, 5.731], [4.352, 5.691, 7.336], [8.86, 6.304, 12.821], [6.526, 7.892, 11.496], [7.597, 3.036, 6.08], [9.241, 5.176, 5.842], [3.154, 10.093, 9.39], [0.831, 0.004, 12.573], [5.709, 6.582, 12.111], [9.753, 3.099, 7.552], [1.791, 5.1, 16.649], [5.626, 4.54, 5.321], [3.855, 8.33, 7.635], [4.02, 8.399, 6.005], [4.667, 7.1, 5.269], [5.421, 1.825, 5.582], [1.115, 1.322, 7.761], [5.809, 9.339, 9.545], [2.792, 3.655, 7.596], [5.012, 0.698, 7.932], [2.661, 8.774, 8.658], [3.067, 4.83, 5.201], [0.906, 3.033, 9.622], [8.626, 5.834, 8.897], [0.903, 6.962, 18.606], [5.952, 0.148, 20.991], [2.345, 2.131, 24.797], [7.376, 8.007, 19.627], [3.999, 9.917, 20.621], [10.304, 4.041, 15.17], [7.595, 8.529, 24.37], [2.343, 5.943, 23.275], [0.594, 8.53, 24.373], [0.595, 3.278, 24.373], [7.595, 7.056, 22.982], [9.719, 8.683, 20.301], [0.594, 9.78, 22.788], [4.537, 8.083, 19.947], [0.595, 1.807, 22.983], [5.846, 7.384, 24.797], [0.595, 4.53, 22.79], [6.678, 4.603, 16.989], [9.342, 9.823, 24.744], [2.728, 7.878, 14.819], [4.738, 4.892, 15.882], [4.089, 5.564, 18.866], [9.344, 2.131, 24.796], [8.276, 2.791, 19.687], [4.095, 8.529, 24.374], [7.594, 1.806, 22.982], [9.024, 6.343, 14.83], [5.844, 5.942, 23.275], [5.904, 5.72, 21.034], [9.861, 5.972, 16.813], [2.927, 2.332, 16.525], [4.234, 0.444, 18.934], [2.344, 7.382, 24.799], [2.392, 0.652, 21.144], [5.844, 0.693, 23.272], [9.344, 7.382, 24.798], [8.095, 0.481, 14.361], [0.344, 0.776, 19.007], [4.092, 4.528, 22.791], [0.563, 10.113, 20.669], [7.594, 9.78, 22.787], [1.346, 7.33, 16.641], [4.093, 9.779, 22.789], [9.314, 0.545, 21.224], [2.342, 9.824, 24.747], [2.344, 0.694, 23.273], [0.595, 7.057, 22.984], [9.344, 0.694, 23.272], [5.844, 2.133, 24.797], [5.844, 4.574, 24.749], [9.089, 5.631, 21.061], [2.164, 8.961, 20.025], [7.594, 3.278, 24.373], [4.095, 1.806, 22.984], [2.506, 5.932, 21.086], [4.094, 7.055, 22.986], [7.592, 4.53, 22.79], [2.341, 4.573, 24.75], [7.524, 4.289, 20.724], [9.345, 5.943, 23.274], [7.879, 9.752, 20.547], [7.871, 0.324, 18.838], [8.645, 8.253, 15.13], [9.262, 1.854, 18.22], [2.693, 7.083, 19.491], [9.344, 4.572, 24.746], [0.015, 3.464, 17.819], [9.766, 10.027, 15.169], [5.845, 9.824, 24.746], [3.478, 4.044, 17.402], [5.895, 6.769, 19.249], [4.094, 3.278, 24.374], [0.533, 9.103, 16.417], [4.657, 7.054, 15.661], [3.95, 4.209, 20.669], [3.167, 7.539, 17.373], [6.12, 1.685, 19.138], [7.739, 0.911, 11.371], [2.848, 3.132, 19.089], [1.651, 2.345, 14.839], [7.458, 9.011, 13.25], [0.177, 3.029, 12.219], [0.552, 6.765, 14.579], [5.354, 3.317, 17.814], [8.608, 2.668, 14.89], [7.811, 2.857, 16.939], [9.316, 6.769, 19.306], [5.824, 3.088, 20.711], [6.581, 2.78, 11.256], [7.427, 5.264, 18.842], [4.508, 3.359, 14.446], [7.641, 4.91, 15.218], [6.248, 0.997, 13.588], [2.338, 1.238, 18.281], [6.664, 5.269, 11.732], [6.155, 6.697, 17.2]]}, "structure_after_r2SCAN": {"cell_angstrom": [10.5, 10.5, 30.0], "elements": "O O O O O Si O Si O O O O Si O Si O Si O Si O O O O Si O Si Si Si O Si O O O Si O Si Si O Si Si O O Si O O Si O Si O O O O O O O Si Si O O O O Si O O O O O O Si O O Si O O O O Hf O Hf Hf Hf Hf O O O O O O O Hf O O O O O O Hf O Hf Hf O O O O O O Hf O O O O Hf O Hf O O O Hf O Hf O O O O Hf O O O O O Hf Hf Hf O O Hf Hf O O Hf O Hf Hf Hf O Y Y O Y O O Ag Ag Ag O O Y O Y O Ag O Ag O Ag Y O O", "tags": "111010001010100110011111111010010001111111010010001100111010000001000010112111222221212221211121221211112122112121212222221122122212111112112112111111111111111111111111", "positions_angstrom": [[4.688, 1.096, 10.656], [2.517, 7.527, 9.695], [2.653, 2.758, 11.514], [7.817, 4.798, 7.967], [10.016, 1.42, 16.198], [1.522, 1.25, 6.216], [5.402, 3.393, 7.71], [4.64, 0.647, 6.348], [5.612, 7.055, 13.592], [2.52, 8.545, 5.396], [3.762, 4.143, 9.727], [1.077, 5.396, 6.697], [4.771, 0.042, 9.39], [9.558, 6.74, 7.928], [8.636, 4.002, 6.811], [9.371, 1.18, 9.304], [2.802, 6.647, 11.02], [3.071, 0.876, 6.102], [10.462, 2.067, 8.57], [4.394, 6.431, 11.269], [2.158, 7.438, 12.247], [7.425, 6.993, 9.191], [4.435, 1.848, 13.182], [8.446, 5.171, 11.888], [0.339, 1.192, 13.583], [1.718, 7.936, 13.694], [7.141, 8.394, 9.945], [1.106, 8.886, 6.114], [8.781, 3.742, 12.564], [4.436, 5.568, 5.715], [0.708, 10.421, 5.654], [10.572, 10.436, 11.179], [4.964, 9.688, 5.714], [10.241, 6.297, 6.509], [1.336, 2.779, 5.611], [0.509, 4.827, 16.546], [2.233, 3.758, 10.303], [8.543, 9.217, 9.917], [3.615, 1.475, 11.865], [9.065, 0.138, 10.547], [1.908, 5.239, 10.933], [9.065, 5.236, 10.323], [2.011, 4.146, 6.243], [0.793, 9.293, 13.442], [1.316, 8.785, 7.74], [4.153, 4.334, 8.195], [2.53, 0.29, 12.139], [5.995, 3.208, 6.186], [0.04, 7.7, 5.731], [4.352, 5.691, 7.336], [9.088, 6.362, 12.757], [6.635, 7.964, 11.438], [7.597, 3.036, 6.08], [9.241, 5.176, 5.842], [3.198, 10.066, 9.412], [0.955, 0.141, 12.508], [5.82, 6.671, 12.078], [9.753, 3.099, 7.552], [2.047, 5.424, 16.495], [5.626, 4.54, 5.321], [3.855, 8.33, 7.635], [4.02, 8.399, 6.005], [4.667, 7.1, 5.269], [5.421, 1.825, 5.582], [1.115, 1.322, 7.761], [5.904, 9.389, 9.496], [2.792, 3.655, 7.596], [5.012, 0.698, 7.932], [2.661, 8.774, 8.658], [3.067, 4.83, 5.201], [0.93, 3.06, 9.594], [8.626, 5.834, 8.897], [1.227, 7.255, 18.523], [6.333, 0.51, 20.896], [2.734, 2.52, 24.702], [7.727, 8.376, 19.507], [4.386, 10.265, 20.54], [10.521, 4.312, 15.061], [7.984, 8.918, 24.276], [2.732, 6.332, 23.18], [0.983, 8.919, 24.278], [0.984, 3.668, 24.278], [7.984, 7.445, 22.888], [10.069, 9.006, 20.26], [0.983, 10.17, 22.693], [4.892, 8.449, 19.809], [0.984, 2.196, 22.888], [6.235, 7.773, 24.702], [0.984, 4.92, 22.695], [6.92, 4.901, 16.94], [9.731, 10.212, 24.649], [2.902, 8.163, 14.735], [4.98, 5.203, 15.805], [4.438, 5.942, 18.733], [9.732, 2.52, 24.701], [8.682, 3.139, 19.615], [4.484, 8.918, 24.279], [7.982, 2.195, 22.887], [9.212, 6.576, 14.759], [6.233, 6.332, 23.18], [6.277, 6.098, 20.933], [10.096, 6.223, 16.726], [3.13, 2.673, 16.501], [4.618, 0.811, 18.859], [2.733, 7.771, 24.704], [2.768, 1.03, 21.001], [6.232, 1.082, 23.177], [9.733, 7.771, 24.703], [8.094, 0.751, 14.617], [0.692, 1.056, 18.901], [4.481, 4.918, 22.696], [0.917, 10.428, 20.603], [7.983, 10.169, 22.692], [1.591, 7.603, 16.565], [4.481, 10.168, 22.694], [9.686, 0.899, 21.118], [2.731, 10.213, 24.652], [2.733, 1.083, 23.178], [0.984, 7.446, 22.889], [9.733, 1.083, 23.176], [6.233, 2.522, 24.702], [6.233, 4.964, 24.654], [9.45, 5.993, 20.949], [2.531, 9.313, 19.945], [7.983, 3.667, 24.278], [4.484, 2.196, 22.889], [2.907, 6.331, 20.994], [4.483, 7.444, 22.892], [7.981, 4.919, 22.695], [2.73, 4.962, 24.655], [7.902, 4.633, 20.642], [9.734, 6.332, 23.179], [8.244, 10.094, 20.49], [8.225, 0.641, 18.751], [8.752, 8.481, 14.897], [9.602, 2.125, 18.169], [3.037, 7.45, 19.393], [9.733, 4.961, 24.651], [0.358, 3.72, 17.674], [9.869, 10.257, 15.102], [6.234, 10.213, 24.651], [3.727, 4.402, 17.338], [6.252, 7.13, 19.154], [4.483, 3.667, 24.279], [0.549, 9.262, 16.335], [4.903, 7.381, 15.619], [4.351, 4.61, 20.586], [3.422, 7.899, 17.257], [6.493, 2.035, 19.038], [7.961, 0.626, 11.562], [3.12, 3.602, 19.066], [1.781, 2.076, 15.024], [7.609, 9.322, 13.094], [0.778, 3.992, 12.963], [0.746, 6.948, 14.504], [5.587, 3.629, 17.738], [8.773, 2.894, 14.884], [8.055, 3.129, 16.942], [9.64, 7.124, 19.216], [6.202, 3.456, 20.595], [6.929, 2.576, 11.702], [7.735, 5.583, 18.746], [4.675, 3.621, 14.403], [7.86, 5.126, 15.146], [6.198, 1.097, 13.991], [2.696, 1.655, 18.416], [6.79, 5.362, 11.773], [6.463, 7.011, 17.082]]}, "run_times": ["melt and quench of 2 cells with the learned potential PET-MAD, 64 runs (168 atoms): 2,908 to 5,626 s each on 4 vCPUs (AMD EPYC, Intel Xeon).", "r²SCAN relaxation, 120 runs (168 atoms): 112 to 866 s each on 16 vCPUs (AMD EPYC, Intel Xeon).", "HSE06 single point, 4 runs (168 atoms): 666 to 1,757 s each on 16 vCPUs (AMD EPYC, Intel Xeon)."]}